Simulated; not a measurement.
{"formula": "TiPdP", "space_group": "Pnma", "property": "electric field gradients and quadrupole couplings", "method": {"name": "r²SCAN", "program": "dft", "known_error": "In our tests on 74 crystals, none a known magnet or with a U, 83 quadrupole couplings lay typically 10% from the measured ones, but small ones can be far off, and in four salts with nearly degenerate d orbitals Fe's Mössbauer splittings were mostly 1.6 to 3 times too large."}, "notes": ["The gradients are for atoms at rest. Vzz is the tensor's principal value of largest size. A coupling is the size of eQVzz/h, for the isotope's tabulated quadrupole moment Q (Stone, IAEA, INDC(NDS)-0833, 2021).", "The gradients are those of the magnetic state, whose order, uneven filling of the orbitals or slight distortion can give a site a gradient or an asymmetry that the structure's symmetry forbids. Where it makes a site's atoms differ, the largest is given. An NQR line leaves out the hyperfine field of that order, which would split it.", "The remaining notes are on the crystal's structure and ground state.", "r²SCAN can give a metal moments that are too large, or that the real one lacks, and can choose the wrong order."], "caution": "Some of these results are doubtful; see the notes after them.", "values": {"sites": {"Ti": {"Vzz_1e21_V_per_m2": -1.84, "asymmetry": 0.09, "Vzz_axis": "towards a neighbouring P", "isotope": "49Ti", "quadrupole_coupling_size_MHz": 11.0, "highest_NQR_line_MHz": 2.35}, "Pd": {"Vzz_1e21_V_per_m2": null}, "P": {"Vzz_1e21_V_per_m2": 2.69, "asymmetry": 0.29}}}, "structure": {"cell": {"a": 6.268, "b": 3.743, "c": 7.351}, "sites": [["Ti", "4c", 0.0333, 0.25, 0.1701], ["Pd", "4c", 0.1445, 0.25, 0.5647], ["P", "4c", 0.2452, 0.25, 0.8747]], "relaxed_in": "r²SCAN", "starting_structure": "a calculated one from the Alexandria database"}, "ground_state": {"method": "r²SCAN", "program": "dft", "energy_above_hull_meV_per_atom": 12, "magnetic_order": "ferromagnetic", "kind_of_order_is_decided_in_this_method": false}, "notes_on_the_results": {"notes": ["In 10²¹ V/m², Vzz comes out as −0.54 (asymmetry 0.83) at Pd. That isn't given as a value, since it's what is left of large parts that cancel, on which our codes have disagreed.", "Among the atoms of Ti, Vzz lies along 2 different directions.", "At P, a coarser mesh of k-points may change the gradient by up to a quarter, or by 0.04 × 10²¹ V/m² where it is small.", "Where the asymmetry is near 1, Vzz's sign and axis say little.", "The remaining notes are on the crystal's structure and ground state.", "The magnetic order is undecided, since the lowest states are too close to rank with confidence."]}, "run_times": {"this_property": ["r²SCAN single point with electric field gradients, 2 runs (12 atoms, spin-polarised): 37 s (500 k-points) and 78 s (1,008 k-points) on 16 vCPUs (AMD EPYC)."]}}